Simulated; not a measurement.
{"material": "A free film of polar orthorhombic (Pca2₁) HfO2 with (011) faces, 8 layers of cations thick, at -1.5% biaxial strain, with 1 × (OH⁻ added on the polarisation's positive face and H⁺ added on its negative one) in the cell", "series": ["A free film of polar orthorhombic (Pca2₁) HfO2 with (011) faces, 8 layers of cations thick, with 1 × (OH⁻ added on the polarisation's positive face and H⁺ added on its negative one) in the cell. What changes is the strain.", "A free film of polar orthorhombic (Pca2₁) HfO2 with (011) faces, 8 layers of cations thick, at -1.5% biaxial strain. What changes is what cancels the polarisation's bound charge.", "A free film of a compound in the phase polar orthorhombic (Pca2₁) with (011) faces, 8 layers of cations thick, at -1.5% biaxial strain, with 1 × (OH⁻ added on the polarisation's positive face and H⁺ added on its negative one) in the cell. What changes is the compound."], "method": "Plane-wave PAW DFT in VASP 6.6.1, with static nuclei and a 600 eV cutoff, on a neutral periodic film of Hf16O33H2 with 14 Å of vacuum and a dipole correction. It was cut from the crystal's r²SCAN+rVV10 structure (indexed on a cell of 5.225, 5.015 and 5.038 Å at 90.0°, 90.0° and 90.0°), with a face of 5.146 × 7.002 Å at 90.0°. Energies are on a 2×1 k-mesh that is shifted off Γ. Levels are on a 2×2 one with Γ, which can miss a band's edge, and so are HSE06's energies, as differences from r²SCAN+rVV10's. One-shot HSE06 is HSE06's energy and levels on r²SCAN+rVV10's orbitals, without self-consistency. There is no vibrational energy, substrate or electrode. The learned potential PET-MAD, with an electrostatic term of ours, relaxed 792 arrangements of a face on 1 cut of the crystal, with the inside held, and then 36 whole films. It also relaxed 7 starts made from the forms that like films take at another thickness or strain, in a smaller cell or in a like compound. With steps from PET-MAD, r²SCAN+rVV10 relaxed 3 structures, and this is the lowest that keeps the phase. The others ended +0.00 and +0.19 eV from it. No larger cell was searched, and no other phase unless this film or a like one fell into it. Every atom was free, with no symmetry. The other functionals' values are single points on that structure and on its crystal's. By our own marks, a film keeps its phase if at most a twentieth of its middle layers' bonds break, as few are new, and as vectors they lie within 0.35 Å of the crystal's on average. A bond that moves by over 1.2 Å counts as broken.", "known_errors": ["We have no measured energy for this sort of ending.", "The crystals' ionisation energies in HSE06, one-shot or self-consistent, against 9 from photoemission on oxides and GaN: 7% off on average (our mark is 10%), and 3 are too large in size; the changes between them are 71% off (mark 50%), and 24 of 27 go the right way. This missed our marks.", "A search with twice the effort, from another seed, found a lower form, by over 0.02 J/m², in 3 of 34 films with an ending or moved ions that keep their phase. The largest gain was 0.09 J/m², or 8% of their mean surface energy.", "The records give the forms so found, but a film with no such start may have missed as much.", "With hydrogen on the faces, the levels depend on which of several nearly tied arrangements is lowest. In 33 of our first 94 watered films with several forms, those within 0.1 eV of each other differed by over 0.5 eV in the vacuum's step, and by up to 1.9 eV, or 30% of an ionisation energy.", "In PBEsol, Quantum ESPRESSO's energies for each area differ from VASP's by 1.1% on average, in 82 of our bare films.", "On average over the 348 of our bare HfO2 films that had both, one-shot HSE06 differs from self-consistent HSE06 by 0.3% in the energy for each area, +0.05 eV (+0.6%) in the ionisation energy and +0.13 eV (+2.5%) in the gap.", "Another code, our DFT code, with its own PAW files, puts the polar, antipolar and tetragonal crystals' r²SCAN+rVV10 energies over the monoclinic's within 2.1 meV per cation of VASP's, and within 3.5%."], "doubts": ["Some of these results are doubtful; see the notes after them."], "thickness_at_the_crystal's_density_nm": 1.44, "r²SCAN+rVV10_phase": "Of the 81 bonds that its middle has as cut, it has broken 0, and it has made 1 new. As vectors they lie 0.10 Å from the crystal's. The coordination there is 6.8. So it keeps its phase.", "energies": {"about": "The film's energy over that of its crystal under the same strain and the gases, for the area of its two faces, so it's their mean. The cell takes up 1 H2O, as free molecules at 0 K.", "surface_energy_J_per_m2": {"r²SCAN+rVV10": 1.458, "r²SCAN": 1.221, "PBEsol": 1.127, "LDA": 1.294, "one-shot HSE06": 1.111, "HSE06": 1.106, "spread_as_percent_of_the_main_value": 24}, "the_compound's_usual_phase": "monoclinic (P2₁/c)", "the_film's_energy_over_that_phase's_crystal_and_the_gases_meV_per_cation": {"r²SCAN+rVV10": 474.5, "r²SCAN": 430.4, "PBEsol": 395.5, "LDA": 412.3, "one-shot HSE06": 405.5, "HSE06": 404.5}, "its_own_crystal's_part_of_that_meV_per_cation": {"r²SCAN+rVV10": 64.5, "r²SCAN": 87.2, "PBEsol": 78.7, "LDA": 48.5, "one-shot HSE06": 93.2, "HSE06": 93.6}, "energy_of_the_change_from_the_bare_film_eV": {"for": "each pair of charges", "r²SCAN+rVV10": -3.958, "r²SCAN": -3.775, "PBEsol": -3.636, "LDA": -4.059, "one-shot HSE06": -3.525, "HSE06": -3.512, "methods_agree_on_the_sign": "yes"}}, "r²SCAN+rVV10_stress": {"about": "The film's stress beyond its crystal's, as the mean of its two faces. It's positive where a face would shrink, and x is along the cell's first axis.", "surface_stress_N_per_m": {"xx": -0.07, "yy": 4.49, "xy": 0.1}, "the_crystal's_own_GPa": {"xx": -7.04, "yy": -5.9, "xy": 0.01}}, "r²SCAN+rVV10_polarisation": {"the_crystal's_bound_charge_by_formal_charges": "0.97 e on each face of the cell (43 μC/cm²), positive on the bottom", "opposite_charge_of_the_moved_ions_e": 1, "cations'_mean_shift_against_the_anions_along_x_y_and_the_normal_A": {"in_the_crystal": [0.0, 0.199, -0.219], "in_the_film's_middle": [0.007, 0.215, -0.221]}, "about_that_shift": "The film's is the crystal's, plus the mean change in each middle cation's offset from the centre of the 8 anions that are its nearest in the unstrained crystal.", "that_shift_in_the_middle_along_the_crystal's_as_percent_of_it": 104}, "levels_eV": {"the_top's_vacuum_over_the_bottom's": {"r²SCAN+rVV10": -0.95, "r²SCAN": -0.97, "PBEsol": -0.83, "LDA": -0.76, "HSE06": -1.12}, "about_the_edges": "Against the vacuum beside each face. The film's own edges are its last filled and first empty levels, wherever in the film they lie. The crystal's edges are those of the bulk, placed by the mean potential at the middle layers' cations, so they leave out surface states and confinement.", "the_film's_own_edges": {"r²SCAN+rVV10": {"top": {"ionisation_energy": 5.88, "electron_affinity": 1.61}, "bottom": {"ionisation_energy": 6.84, "electron_affinity": 2.57}, "gap": 4.27}, "one-shot HSE06": {"top": {"ionisation_energy": 6.64, "electron_affinity": 1.22}, "bottom": {"ionisation_energy": 7.6, "electron_affinity": 2.18}, "gap": 5.42}, "HSE06": {"top": {"ionisation_energy": 6.49, "electron_affinity": 1.31}, "bottom": {"ionisation_energy": 7.61, "electron_affinity": 2.43}, "gap": 5.18}}, "the_crystal's_edges": {"r²SCAN+rVV10": {"top": {"ionisation_energy": 6.37, "electron_affinity": 1.36}, "bottom": {"ionisation_energy": 7.33, "electron_affinity": 2.31}, "gap": 5.01}, "one-shot HSE06": {"top": {"ionisation_energy": 7.12, "electron_affinity": 0.85}, "bottom": {"ionisation_energy": 8.08, "electron_affinity": 1.81}, "gap": 6.27}, "HSE06": {"top": {"ionisation_energy": 7.04, "electron_affinity": 0.86}, "bottom": {"ionisation_energy": 8.15, "electron_affinity": 1.97}, "gap": 6.18}}, "change_in_the_crystal's_ionisation_energy_from_the_bare_film_as_the_faces'_mean": {"r²SCAN+rVV10": 0.1, "one-shot HSE06": 0.09, "HSE06": 0.12, "methods_agree_on_the_sign": "yes"}}, "r²SCAN+rVV10_structure": {"about": "Coordinations are Hoppe's effective ones, with their weighted bond lengths. An anion's charge is Bader's, with its hydrogens'. A face's anions are those down to 1.2 Å under its outer layer of cations.", "space_group_within_0.05_A": "P1", "its_cut_leaves_two_like_faces": false, "the_crystal": {"coordination": 6.8, "bond_A": 2.121, "bader_charge_e": 2.66, "anions": ["4 O on 3 cations at 2.09 Å, -1.32 e", "4 O on 4 cations at 2.16 Å, -1.34 e"]}, "layers_of_cations_from_the_top": {"coordination": [5.4, 6.9, 6.8, 6.8, 6.8, 6.8, 6.5, 5.6], "bond_A": [2.074, 2.127, 2.121, 2.121, 2.121, 2.124, 2.112, 2.068], "bader_charge_e": [2.61, 2.67, 2.66, 2.66, 2.65, 2.65, 2.63, 2.61]}, "spacings_between_them_A": [1.649, 1.873, 1.77, 1.838, 1.753, 1.982, 1.421], "their_changes_from_the_crystal's_percent": [-8.5, 4.0, -1.7, 2.0, -2.7, 10.0, -21.1], "each_face's_anions_and_any_foreign_ones_inside": {"top": ["1 O on 2 cations at 2.04 Å, -1.31 e", "3 O on 3 cations at 2.10 Å, -1.31 e", "1 OH on 2 cations at 2.18 Å, -0.71 e"], "bottom": ["1 O on 2 cations at 1.97 Å, -1.25 e", "3 O on 3 cations at 2.08 Å, -1.29 e", "1 OH on 1 cation at 1.95 Å, -0.64 e"]}, "cell_A": [[5.146, 0.0, 0.0], [0.0, 7.002, 0.0], [0.0, 0.0, 30.0]], "fractional_positions": {"O": "0.3985 0.9843 0.7663; 0.2717 0.5110 0.7490; 0.8808 0.8966 0.7452; 0.7438 0.4669 0.7398; 0.1316 0.2215 0.7038; 0.2383 0.7661 0.6879; 0.6313 0.1518 0.6852; 0.7329 0.7269 0.6778; 0.3622 0.4745 0.6460; 0.8673 0.4075 0.6283; 0.2613 0.0161 0.6271; 0.7605 0.9730 0.6164; 0.1276 0.7260 0.5855; 0.2378 0.2683 0.5671; 0.6260 0.6525 0.5664; 0.7380 0.2264 0.5574; 0.3742 0.9739 0.5268; 0.2627 0.5223 0.5072; 0.8783 0.9004 0.5058; 0.7578 0.4772 0.4976; 0.1275 0.2268 0.4672; 0.6146 0.1380 0.4475; 0.2457 0.7726 0.4454; 0.7426 0.7254 0.4352; 0.8566 0.3774 0.3963; 0.3141 0.4810 0.3944; 0.2492 0.0308 0.3850; 0.7528 0.9805 0.3730; 0.6741 0.6230 0.3361; 0.1723 0.7477 0.3339; 0.2601 0.2611 0.3198; 0.7693 0.2513 0.3173; 0.9790 0.9422 0.2588", "H": "0.0248 0.9221 0.7653; 0.8972 0.0008 0.2337", "Hf": "0.4604 0.2458 0.7398; 0.5215 0.7321 0.7374; 0.0206 0.5028 0.6899; 0.9670 0.9844 0.6773; 0.4657 0.7487 0.6234; 0.5311 0.2415 0.6190; 0.0306 0.0040 0.5635; 0.9647 0.4880 0.5608; 0.4695 0.2503 0.5039; 0.5362 0.7438 0.4979; 0.0337 0.5124 0.4480; 0.9626 0.9980 0.4369; 0.4686 0.7615 0.3807; 0.5277 0.2416 0.3721; 0.0065 0.4815 0.3378; 0.0228 0.0258 0.3203"}}, "notes_on_the_results": {"doubts": ["The bare film that its change counts from is only metastable, 0.59 J/m² over one that has left the phase, in r²SCAN+rVV10."]}, "run_times": ["a crystal's r²SCAN+rVV10 relaxation in VASP, with steps from PET-MAD, 2 runs (12 atoms): 430 to 459 s each on 8 vCPUs (AMD EPYC).", "a search of the faces with the learned potential PET-MAD, 5 runs (48 to 51 atoms): 337 to 592 s each on 16 vCPUs (AMD EPYC, Intel Xeon).", "a film's r²SCAN+rVV10 relaxation in VASP, with steps from PET-MAD, 11 runs (48 to 51 atoms): 306 to 2,131 s each on 16 vCPUs (AMD EPYC, Intel Xeon).", "relaxations with the learned potential PET-MAD, 4 runs (48 to 51 atoms): 29 to 137 s each on 8 vCPUs (AMD EPYC, Intel Xeon).", "a film's single points in VASP, in r²SCAN+rVV10, r²SCAN, PBEsol and the LDA, with Bader's charges by critic2, 2 runs (48 to 51 atoms): 558 to 1,531 s each on 16 vCPUs (Intel Xeon).", "a film's one-shot HSE06 single point in VASP, after one in r²SCAN+rVV10, 2 runs (48 to 51 atoms): 580 to 675 s each on 16 vCPUs (AMD EPYC, Intel Xeon).", "a film's HSE06 single point in VASP, after one in r²SCAN+rVV10, 2 runs (48 to 51 atoms): 2,791 to 4,100 s each on 32 vCPUs (AMD EPYC, Intel Xeon).", "a crystal's single points in VASP, in r²SCAN+rVV10, r²SCAN, PBEsol and the LDA, with Bader's charges by critic2, 3 runs (12 atoms): 138 to 257 s each on 8 vCPUs (AMD EPYC, Intel Xeon).", "a crystal's one-shot HSE06 single point in VASP, after one in r²SCAN+rVV10, 4 runs (12 atoms): 124 to 158 s each on 8 vCPUs (AMD EPYC, Intel Xeon).", "a crystal's HSE06 single point in VASP, after one in r²SCAN+rVV10, 4 runs (12 atoms): 583 to 711 s each on 32 vCPUs (AMD EPYC, Intel Xeon).", "a crystal's r²SCAN+rVV10 relaxation in VASP, with steps from PET-MAD (12 atoms): 473 s on 16 vCPUs (AMD EPYC).", "a crystal's single points in VASP, in r²SCAN+rVV10, r²SCAN, PBEsol and the LDA, with Bader's charges by critic2 (12 atoms): 176 s on 16 vCPUs (AMD EPYC).", "a molecule's r²SCAN+rVV10 relaxation in VASP, and its single points in the other functionals (3 atoms): 457 s on 16 vCPUs (AMD EPYC)."]}